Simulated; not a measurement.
{"formula": "CsAsF6", "space_group": "R-3", "property": "Seebeck coefficient against doping and temperature", "of": {"carriers": "holes"}, "method": {"name": "Boltzmann equation at a constant relaxation time, on HSE06's bands with spin–orbit coupling, as our own script fitted them to its levels and r²SCAN's", "program": "The DFT code and BoltzTraP2 26.3.1", "known_error": "In our only tests with gaps over 1 eV in r²SCAN, on three oxides and TiCoSb, whose gaps reach 2.2 eV, it fell short of all 14 measured coefficients, typically by a third."}, "notes": ["BoltzTraP2 interpolated the bands from 81 k-points that symmetry leaves distinct, and misses further points near the edges by about 1 meV.", "Each mass is that of one parabolic band with as many holes and the same conductivity or Seebeck coefficient.", "The values without an axis are for grains of all orientations side by side.", "While one sign of carrier conducts, the coefficient depends on how the relaxation time changes with energy, and not on its length. The second set of values has scattering in proportion to the density of states, which in doped crystals missed measurements by more, nearly always falling short, and sometimes had the wrong sign.", "Doping only moves the Fermi level in the static crystal's bands, which is crude at 10²¹ per cm³. Phonon drag and polarons are left out, and whether the crystal can be so doped or so heated isn't calculated.", "The remaining notes are on the crystal's structure and ground state.", "The gap of a halide in r²SCAN is typically 25 to 35% too narrow, by our tests."], "caution": "Some of these results are doubtful; see the notes after them.", "structure": {"cell": {"a": 7.707, "c": 7.913}, "sites": [["Cs", "3a", 0, 0, 0], ["As", "3b", 0, 0, 0.5], ["F", "18f", 0.0512, 0.204, 0.6279]], "relaxed_in": "r²SCAN", "starting_structure": "a calculated one from the Materials Project"}, "values": {"net_doping_per_cm3": [1e+18, 1e+19, 1e+20, 1e+21], "seebeck_coefficient_microvolt_per_K": {"300 K": [889, 690, 492, 293], "600 K": [930, 732, 534, 335], "900 K": [940, 742, 544, 345]}, "seebeck_coefficient_with_scattering_by_density_of_states_microvolt_per_K": {"300 K": [893, 694, 496, 299], "600 K": [961, 764, 565, 367], "900 K": [985, 787, 589, 390]}, "seebeck_coefficient_by_axis_microvolt_per_K": {"a": {"300 K": [878, 680, 481, 282], "600 K": [921, 723, 524, 325], "900 K": [933, 735, 536, 337]}, "c": {"300 K": [925, 726, 528, 330], "600 K": [953, 754, 556, 357], "900 K": [956, 759, 561, 361]}}, "conductivity_over_relaxation_time_1e18_per_ohm_m_s": {"300 K": [0.0007, 0.007, 0.07, 0.68], "600 K": [0.00047, 0.0047, 0.047, 0.46], "900 K": [0.00037, 0.0037, 0.037, 0.36]}, "conductivity_over_relaxation_time_by_axis_1e18_per_ohm_m_s": {"a": {"300 K": [0.00081, 0.0081, 0.081, 0.78], "600 K": [0.0005, 0.005, 0.05, 0.49], "900 K": [0.00038, 0.0038, 0.037, 0.37]}, "c": {"300 K": [0.00048, 0.0048, 0.048, 0.48], "600 K": [0.00041, 0.0041, 0.041, 0.41], "900 K": [0.00035, 0.0035, 0.035, 0.35]}}, "fermi_level_below_the_valence_band_top_eV": {"300 K": [-0.23, -0.17, -0.11, -0.05], "600 K": [-0.49, -0.37, -0.25, -0.13], "900 K": [-0.76, -0.58, -0.4, -0.22]}, "conductivity_mass_in_electron_masses": {"300 K": [40, 40, 40, 42], "600 K": [60, 60, 60, 61], "900 K": [77, 76, 77, 78]}, "seebeck_mass_in_electron_masses": {"300 K": [21, 21, 21, 21], "600 K": [15, 15, 15, 14], "900 K": [11, 11, 11, 10]}, "highest_power_factor_over_relaxation_time_1e10_W_per_m_K2_s": {"300 K": 5.8, "600 K": 5.2, "900 K": 4.3}, "doping_at_that_power_factor_per_cm3": {"300 K": 1e+21, "600 K": 1e+21, "900 K": 1e+21}, "seebeck_coefficient_at_that_power_factor_microvolt_per_K": {"300 K": 293, "600 K": 335, "900 K": 345}, "gap_of_these_bands_eV": 8.35}, "ground_state": {"method": "r²SCAN", "program": "dft", "energy_above_hull_meV_per_atom": 0, "magnetic_order": "none"}, "notes_on_the_results": {"notes": ["The holes are so heavy that they may hop rather than move in bands, which the calculation assumes.", "The bands are r²SCAN's, corrected by a fit to HSE06's own levels at 48 k-points. Near the edges the fit misses a point that is left out of it by about 3 meV, on average.", "The bands have a gap of 8.35 eV, against a gap of 6.78 eV in r²SCAN with spin–orbit coupling.", "Within 0.3 eV of their top, the valence bands have maxima at the zone-boundary point k = (0.5, 0, 0.5) (one valley), at the zone-boundary point k = (0.5, 0, 0.5) (one valley, 0.04 eV lower) and at a point near k = (0, 0, 0.79) (2 valleys, 0.08 eV lower). Here k is in the reciprocal axes of the conventional cell. Valleys with a barrier of under 15 meV between them count as one.", "The highest power factor is sought among the dopings of 10¹⁷ to 10²¹ per cm³ that give the coefficient the carriers' own sign, and leave the Fermi level within 0.5 eV of the gap. At 300, 600 and 900 K it is still rising at one of those limits."]}, "run_times": {"this_property": ["r²SCAN+SOC single point with band energies, 3 runs (8 atoms, 81 k-points): from 6 s (bands at 12 k-points) to 12 s (bands at 64 k-points) on 16 vCPUs (Intel Xeon), summing to 25 s.", "r²SCAN+SOC single point with band energies, 2 runs (8 atoms, 81 k-points): 12 s (bands at 8 k-points) and 13 s (bands at 3 k-points) on 4 vCPUs (Intel Xeon).", "Gaussian-process model of a hybrid's correction to the bands, 3 runs: 1 to 2 s each on 4 vCPUs (AMD EPYC), summing to 4 s.", "HSE06+SOC single point with band energies, 2 runs (8 atoms, 54 k-points, light settings): 2.1 min (bands at 20 k-points) and 2.2 min (bands at 16 k-points) on 16 vCPUs (Intel Xeon).", "BoltzTraP2, band interpolation and Boltzmann transport (8 atoms, 11 bands, 81 irreducible k-points): 6 s on 4 vCPUs (AMD EPYC).", "BoltzTraP2, band interpolation and search for valleys (8 atoms, 11 bands, 81 irreducible k-points): 3 s on 4 vCPUs (AMD EPYC).", "Together these used 79 vCPU-minutes."]}}